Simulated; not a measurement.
{"formula": "Sc6Co5", "space_group": "Immm", "property": "orbital make-up of the electronic states", "method": {"name": "r²SCAN, with Löwdin's projections of the states", "program": "our DFT code", "known_error": "In our tests on 61 crystals, our DFT code and VASP agreed within 0.05 eV on a centre and 1 point on a share nine times in ten, but another choice of orbitals often changes a share by 10 to 60% of itself, and typically moves a centre by 0.1 eV, or by 0.3 for an early metal's d and 0.7 for a metal's p."}, "notes": ["Our DFT code projects the states on free atoms' orbitals, made orthogonal by Löwdin's method, and our own script averages over energy, so counts and shares are approximate.", "A shell's centre is the mean energy of the middle 80% of its filled states, over all its element's atoms, and its marks are the means around their 10% and 90% points. Its count includes its share of the bonds, so a formally empty shell has one too.", "Energies are from the Fermi level, and states are counted down to −12 eV, or −17 for Sc 3d. A shell may have gaps between its marks, so its centre is a mean and needn't be a level. Weight in a distant band can pull a mark far out, and the centre too.", "Densities of states are of both spins, and are converged to about 5%, except beside narrow peaks and in dips. Those at the Fermi level are averaged over about 0.1 eV, so beside a steep edge they take in its tail.", "The rest of the states lies in shells that aren't named, such as most elements' outer s, or in no orbital, as between the atoms. Most metals' empty p shells aren't projected on, so their neighbours' counts and shares take in part of that weight.", "The d shell of Sc is wide enough to take in part of the neighbours' states, so its weight in the filled states and at the Fermi level can be too high.", "The remaining notes are on the crystal's structure and ground state.", "r²SCAN puts the magnetic metals Cr, Fe and Co too low in energy beside many of their compounds, so one that has been made can seem unstable, most of all where that element is among its competing phases.", "r²SCAN can give a metal moments that are too large, or that the real one lacks, and can choose the wrong order."], "values": {"filled_shells": {"Sc 3d": {"electrons_per_atom": 2.0, "centre_eV": -1.7, "lower_mark_eV": -3.3, "upper_mark_eV": -0.5}, "Co 3d": {"electrons_per_atom": 7.9, "centre_eV": -1.76, "lower_mark_eV": -2.8, "upper_mark_eV": -0.9}}, "states_at_the_fermi_level_per_eV_per_atom": 0.38, "mean_states_per_eV_per_atom_in_ranges_from_the_fermi_level": {"−1.5 to 0 eV": 1.44, "−0.3 to 0 eV": 0.27, "0 to 0.3 eV": 0.45, "0 to 1.5 eV": 0.68}, "shares_at_the_fermi_level_percent": {"Sc 3d": 47, "Co 3d": 19, "the rest": 34}, "states_at_the_fermi_level_per_eV_per_atom_of_its_element": {"Sc 3d": 0.33, "Co 3d": 0.16}}, "structure": {"cell": {"a": 4.461, "b": 6.145, "c": 13.337}, "sites": [["Sc", "4g", 0, 0.2538, 0], ["Sc", "8l", 0, 0.2474, 0.3342], ["Co", "2b", 0, 0.5, 0.5], ["Co", "4i", 0, 0, 0.1649], ["Co", "4j", 0.5, 0, 0.3275]], "relaxed_in": "r²SCAN", "starting_structure": "a calculated one from the Alexandria database"}, "ground_state": {"method": "r²SCAN", "program": "our DFT code", "energy_above_hull_meV_per_atom": 60, "magnetic_order": "antiferromagnetic"}, "notes_on_the_results": {"notes": ["Within 1.5 eV of the Fermi level the density of states, per eV and atom and averaged over about 0.1 eV, is highest (2.47) at −1.25 eV. It stays above half of that from −2.88 to −0.68 eV, which reaches beyond those 1.5 eV. Within 1.5 eV of the Fermi level it is lowest (0.25) at −0.15 eV."]}, "run_times": {"this_property": ["Our DFT code, r²SCAN single point with density of states (22 atoms, 144 k-points, 825-point k-mesh for the density of states, spin-polarised): 3.2 min on 16 vCPUs (AMD EPYC)."]}}